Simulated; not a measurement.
{"formula": "Sc", "space_group": "P6_3/mmc", "property": "sound speeds, the Debye temperature, and rough estimates of the thermal conductivity", "method": {"name": "Christoffel's equation for sound, starting from the crystal as relaxed in SCAN", "program": "VASP 6.6.1", "run_in": "SCAN", "by_quantity": ["Debye temperature, longitudinal speed of sound, transverse speed of sound: SCAN, from the elastic constants"], "in_general": "The elastic constants, from strained cells in the ground state's own method, give the speeds and the Debye temperature. Cahill's model gives the conductivity of a glass, and Slack's formula a rough one for the crystal, with no scattering calculated and the anharmonicity guessed from Poisson's ratio. In our test on 51 measured crystals, with r²SCAN's elastic constants, Slack's was typically off by a factor of 2.6, either way. The ground state's own program gives the stresses. Our own scripts fit the elastic constants to them, and apply the published formulas."}, "structure": {"cell": {"a": 3.28, "c": 5.345}, "sites": [["Sc", "2c", "1/3", "2/3", 0.25]], "relaxed_in": "SCAN", "starting_structure": "a measured one from the Crystallography Open Database"}, "values": {"longitudinal_sound_speed_of_a_polycrystal_in_km/s": 5.83, "shear_sound_speed_of_a_polycrystal_in_km/s": 3.36, "Debye_mean_of_the_sound_speeds_in_km/s": 3.72, "highest_sound_speed_in_any_direction_in_km/s": 6.26, "lowest_sound_speed_in_any_direction_in_km/s": 3.06, "acoustic_impedance_of_a_polycrystal_in_MRayl": 17.5, "Debye_temperature_from_the_elastic_constants_in_K": 379, "least_lattice_thermal_conductivity_at_300_K_by_Cahill's_model_in_W/(m_K)": 0.74, "lattice_thermal_conductivity_at_300_K_by_Slack's_formula_in_W/(m_K)": null}, "notes_on_the_results": {"notes": ["Sound, from the elastic constants by VASP's SCAN: in a polycrystal 5.83 km/s lengthwise and 3.36 in shear, from a bulk modulus of 56.6 GPa, a shear modulus of 33.9 GPa and a density of 3.00 g/cm³. Its acoustic impedance is 17.5 MRayl.", "The three waves' speeds in km/s are 5.87, 3.37 and 3.06 along a; 6.26, 3.37 and 3.37 along c. Over all directions they range from 3.06 to 6.26.", "Debye temperature: 379 K, from a mean speed of 3.72 km/s, which is over the single crystal's directions and weights the slowest waves most.", "Cahill's model gives 0.74 W/(m K) at 300 K for the conductivity that its lattice would have as a glass, which is roughly the least that it could have.", "In SCAN it is a metal, whose electrons carry and scatter heat, so Slack's estimate is left out."]}, "run_times": {"this_calculation": ["The learned potential PET-OMat, finite-difference Hessian to precondition DFT's relaxation, 5 runs (2 atoms): 1 to 9 s each on 4 vCPUs (AMD EPYC), summing to 20 s.", "VASP, SCAN relaxation in a fixed cell for the elastic constants, 3 runs (2 atoms, 9,375 k-points, spin-polarised, 1 step): 2.3 to 4.0 min each on 16 vCPUs, summing to 9.0 min.", "VASP, SCAN relaxation in a fixed cell for the elastic constants, 2 runs (2 atoms, 9,375 k-points, spin-polarised): 32 min (3 steps) and 41 min (4 steps) on 32 vCPUs (Intel Xeon).", "Together these used 41 vCPU-hours."]}}